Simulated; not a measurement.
{"formula": "Na2Cu2Te3", "space_group": "C2/m", "property": "relaxed structure and formation energy", "method": {"name": "r²SCAN+rVV10", "program": "dft"}, "notes": ["The values with spin–orbit coupling rest on a further run, with no atom moved. All the others leave it out.", "The hull is built from a list of measured and predicted phases of these elements, in the same method. Most of those were relaxed by a learned potential and then loosely by DFT, which in a few left the potential's cell as it was.", "In our tests the cohesive energies of 22 transition metals missed by 0.4 eV per atom on average, and a compound carries its elements' errors in proportion.", "The states at the Fermi level are averaged over about 0.1 eV.", "A label such as Na1 counts that element's sites, in the structure's order.", "The formation energy is relative to bcc Na, fcc Cu and trigonal Te.", "Our list of phases has no other structure of this formula, so none was compared."], "values": {"formation_energy_eV_per_atom": -0.501, "energy_above_hull_meV_per_atom": 30, "cohesive_energy_eV_per_atom": 3.08, "band_gap_eV": 0.0, "states_at_fermi_level_per_eV_per_atom": 0.36, "unenhanced_sommerfeld_coefficient_mJ_per_K2_per_mol_of_atoms": 0.86, "density_g_per_cm3": 5.3, "volume_Å3_per_atom": 24.87, "magnetic_order": "none", "formation_energy_with_spin_orbit_eV_per_atom": -0.499, "band_gap_with_spin_orbit_eV": 0.0, "states_at_fermi_level_with_spin_orbit_per_eV_per_atom": 0.35, "dimensions_of_bonding": 3, "is_polar": false, "nearest_neighbours_Å": {"Cu–Te": 2.58, "Na–Te": 3.06}, "neighbours": {"Na1": "7 Te at 3.17 to 3.49 Å and 3 Cu (1 at 3.25 and 2 at 3.39 Å) [1 more Te at 4.18 Å]", "Na2": "6 Te (1 at 3.06, 2 at 3.21 and 3 at 3.22 Å) [NaTe₆ octahedron, angles 76 to 101°]", "Cu1": "4 Te (2 at 2.59, 1 at 2.64 and 1 at 2.67 Å), 3 Cu (2 at 2.68 and 1 at 3.24 Å) and 1 Na at 3.25 Å [CuTe₄ tetrahedron, angles 105 to 117°]", "Cu2": "4 Te (3 at 2.58 and 1 at 2.66 Å) and 2 Cu at 2.68 Å [CuTe₄ tetrahedron, angles 99 to 119°]", "Te1": "4 Cu (2 at 2.58, 1 at 2.64 and 1 at 2.67 Å) and 3 Na (2 at 3.21 and 1 at 3.22 Å)", "Te2": "3 Cu (1 at 2.58 and 2 at 2.59 Å) and 4 Na (1 at 3.06, 1 at 3.17 and 2 at 3.23 Å)", "Te3": "1 Cu at 2.66 Å, 1 Te at 2.85 Å (Cu–Te–Te 127°) and 6 Na (2 at 3.21, 2 at 3.22 and 2 at 3.49 Å)"}, "shortest_distances_of_other_pairs_Å": {"Na–Na": 3.81}, "lowest_mixture_of_other_formulas": [{"formula": "Na3Cu4Te4", "space_group": "Pbam", "share_of_atoms": 0.786, "formation_energy_eV_per_atom": -0.514, "structure_is_by_analogy": true}, {"formula": "NaTe3", "space_group": "P-3c1", "share_of_atoms": 0.171, "formation_energy_eV_per_atom": -0.471, "structure_is_from": "the Materials Project"}, {"formula": "Na2Te", "space_group": "Fm-3m", "share_of_atoms": 0.043, "formation_energy_eV_per_atom": -1.104, "structure_is_from": "the Materials Project"}], "energy_above_that_mixture_meV_per_atom": 30}, "structure": {"cell": {"a": 17.154, "b": 4.121, "c": 11.958, "beta": 124.55}, "sites": [["Na", "4i", 0.1094, 0, 0.4549], ["Na", "4i", 0.2305, 0, 0.8383], ["Cu", "4i", 0.0805, 0, 0.162], ["Cu", "4i", 0.4899, 0, 0.183], ["Te", "4i", 0.1047, 0, 0.9601], ["Te", "4i", 0.3284, 0, 0.6892], ["Te", "4i", 0.4384, 0, 0.3553]], "relaxed_in": "r²SCAN+rVV10", "before_relaxation": {"source": "a calculated one from the Alexandria database", "space_group": "C2/m", "cell": {"a": 17.799, "b": 4.178, "c": 12.416, "beta": 127.09}, "sites": [["Na", "4i", 0.1124, 0, 0.4376], ["Na", "4i", 0.2231, 0, 0.8327], ["Cu", "4i", 0.0785, 0, 0.1481], ["Cu", "4i", 0.4956, 0, 0.1842], ["Te", "4i", 0.1033, 0, 0.9554], ["Te", "4i", 0.3253, 0, 0.7007], ["Te", "4i", 0.4481, 0, 0.3549]]}}, "notes_on_the_results": {"notes": ["DFT reaches this structure both by itself and after a learned potential has taken the relaxation's first steps. No distortion of lower symmetry was looked for, except any that an order of spins or orbitals brings, so the crystal may be unstable against one.", "Through its 7 Te, Na1 shares faces with 4 Na, edges with 5 Na and 3 Cu, and corners with 6 Na and 7 Cu. Through its 6 Te, Na2 shares a face with 1 Na, edges with 5 Na and 5 Cu, and corners with 6 Na (Na–Te–Na 113 to 160°) and 7 Cu. Through its 4 Te, Cu1 shares edges with 3 Na and 3 Cu, and corners with 8 Na and 4 Cu (Cu–Te–Cu 104 to 105°). Through its 4 Te, Cu2 shares edges with 5 Na and 2 Cu, and corners with 6 Na and 4 Cu (Cu–Te–Cu 104 to 106°).", "No lower state came from starting with parallel spins."], "on_the_method": {"known_error": "On compounds with a large volume per atom in our tests, it missed measured formation enthalpies by 0.06 eV per atom and volumes by 1.7% on average. Its competing phases and elements may have used any of our builds. Put on one zero, their energies agreed within 0.13 meV per atom in nine of ten, but about one magnetic run in fifty ended in another state."}}, "run_times": {"relaxation_and_ground_state": ["The learned potential PET-MAD, first guess at the structure, which DFT may not use (14 atoms): 17 s on 4 vCPUs (AMD EPYC).", "r²SCAN+rVV10 single point, 6 runs (14 atoms): from 8 s (36 k-points, spin-polarised) to 26 s (96 k-points, spin-polarised, light settings) on 16 vCPUs (Intel Xeon), summing to 93 s.", "r²SCAN+rVV10 relaxation, 2 runs (14 atoms): 14 s (48 k-points, 8 steps) and 46 s (120 k-points, 7 steps) on 16 vCPUs (Intel Xeon).", "r²SCAN+rVV10 single point with band energies (14 atoms, 144 k-points, bands at 232 k-points): 46 s on 16 vCPUs (Intel Xeon).", "r²SCAN+rVV10 single point with density of states (14 atoms, 81 k-points, 648-point k-mesh for the density of states): 33 s on 16 vCPUs (Intel Xeon).", "r²SCAN+rVV10+SOC single point with density of states (14 atoms, 81 k-points, 648-point k-mesh for the density of states): 79 s on 16 vCPUs (Intel Xeon).", "Together these used 84 vCPU-minutes."]}}